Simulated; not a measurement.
{"formula": "Ca3ScTe4", "space_group": "Cmmm", "property": "magnetic moments under pressure", "method": {"name": "r²SCAN+rVV10, from cells of slightly less and more volume with the shape and atoms relaxed, at 0 K", "program": "dft", "known_error": "In our tests of r²SCAN on three strongly magnetic metals, the net moment's fall with pressure was within 12% of the measured one in two of them, but three times too small in YFe₂, and in 29 crystals whose d ln m/d ln V was 1 or more, another meta-GGA found no magnetic order in half, and typically differed by a factor of two in the rest."}, "notes": ["The values leave out spin–orbit coupling."], "caution": "The crystal's structure or ground state is in some doubt; see the notes after the results.", "structure": {"cell": {"a": 8.809, "b": 12.408, "c": 4.369}, "sites": [["Ca", "2a", 0, 0, 0], ["Ca", "4f", 0.25, 0.25, 0.5], ["Sc", "2b", 0.5, 0, 0], ["Te", "4h", 0.2629, 0, 0.5], ["Te", "4i", 0, 0.2572, 0]], "relaxed_in": "r²SCAN+rVV10", "starting_structure": "a calculated one from the Alexandria database"}, "values": {"log_moment_slope_with_log_volume": null, "hydrostatic_bulk_modulus_GPa": 47.0}, "ground_state": {"method": "r²SCAN+rVV10", "program": "dft", "energy_above_hull_meV_per_atom": 53, "magnetic_order": "ferromagnetic", "kind_of_order_is_decided_in_this_method": false}, "notes_on_the_results": {"notes": ["With 2% less and more volume (steps of 0.02 in ln V), and the shape and atoms relaxed, in the same magnetic order, the pressure changes by +0.98 and −0.90 GPa, which is a bulk modulus of 47.0 GPa. Each 1% of volume changes a by 0.32%, b by 0.34% and c by 0.34%.", "The moments are too weak for a slope, at 0.034 μB per atom. From the squeezed cell to the stretched one, the integral of the spin density's size is 0.033, 0.034 and 0.036 μB per atom.", "The remaining notes are on the crystal's structure and ground state.", "The magnetic order is undecided, since the lowest states are too close to rank with confidence. DFT often gives a metal weak moments that the real one lacks, so this one's may not be real."]}, "run_times": {"this_property": ["r²SCAN+rVV10 relaxation in a fixed cell, 6 runs (8 atoms, 384 k-points, spin-polarised): from 27 s (2 steps) to 48 s (3 steps) on 16 vCPUs (Intel Xeon), summing to 3.7 min."]}}